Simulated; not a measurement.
{"formula": "FeGeOTe", "space_group": "P2_12_12_1", "property": "lattice thermal conductivity", "of": {"temperature_K": 300}, "method": {"name": "harmonic phonons by finite displacements in r²SCAN", "program": "Our DFT code for the forces and phonopy 4.13 for the interpolation, with our own scripts for the force constants and sums", "known_error": "In our tests of r²SCAN, 11 of 136 crystals with a measured structure had an imaginary mode, and in 7 crystals whose lowest mode was at 20i to 73i cm⁻¹, VASP's lay within 9 cm⁻¹ of it."}, "notes": ["The values leave out spin–orbit coupling.", "The remaining notes are on the crystal's structure and ground state.", "r²SCAN can choose the wrong magnetic order, or give one to a crystal that really has none."], "caution": "Some of these results are doubtful; see the notes after them.", "structure": {"cell": {"a": 5.89, "b": 6.709, "c": 8.374}, "sites": [["Fe", "4a", 0.0305, 0.1964, 0.0041], ["Ge", "4a", 0.0632, 0.6468, 1.026], ["O", "4a", 0.2375, 0.4178, 1.0142], ["Te", "4a", 0.255, 0.0178, 0.749]], "relaxed_in": "r²SCAN", "starting_structure": "a calculated one from the Open Quantum Materials Database"}, "values": {"conductivity_W_per_m_K": null}, "ground_state": {"method": "r²SCAN", "program": "our DFT code", "energy_above_hull_meV_per_atom": 229, "magnetic_order": "antiferromagnetic"}, "notes_on_the_results": {"notes": ["No conductivity was calculated, since the Boltzmann equation needs every phonon to be real.", "There are imaginary modes at 3 of the 8 wavevectors that were calculated. The lowest calculated mode is 45i cm⁻¹ at Γ. It has 59% of its kinetic energy on Te, 25% on Ge and 11% on Fe. Te moves furthest. So the crystal would distort at 0 K, unless zero-point motion prevents it. Heat can make such a structure stable, which harmonic phonons can't show.", "The remaining notes are on the crystal's structure and ground state.", "Without a U, the gap in r²SCAN of a compound with moments on an open d shell can be several times too narrow."]}, "run_times": {"this_property": ["Our DFT code, r²SCAN single point, 109 runs (spin-polarised): from 34 s (16 atoms, 192 k-points) to 7.0 min (32 atoms, 96 k-points) on 16 vCPUs, summing to 4.4 h.", "Our DFT code, PBEsol+U single point, 4 runs (16 atoms, spin-polarised): from 18 s (3×3×3 k-mesh, light settings) to 26 s (36 k-points) on 4 vCPUs (Intel Xeon), summing to 86 s.", "Our DFT code, PBEsol+U single point (16 atoms, 192 k-points, spin-polarised): 52 s on 16 vCPUs (AMD EPYC).", "Our DFT code, PBEsol+U search for the lowest filling of the orbitals, 2 runs (16 atoms, 8 k-points, spin-polarised, light settings): 16 to 39 s each on 4 vCPUs (Intel Xeon).", "Our DFT code, PBEsol+U relaxation, 3 runs (16 atoms, spin-polarised): from 19 s (120 k-points, 3 steps) to 57 s (72 k-points, 3 steps) on 16 vCPUs (AMD EPYC), summing to 1.7 min.", "Our DFT code, PBEsol+U single point with band energies, 6 runs (16 atoms, 120 k-points, spin-polarised): from 18 s (bands at 35 k-points) to 87 s (bands at 135 k-points) on 16 vCPUs, summing to 4.8 min.", "phonopy, phonon spectrum and thermal properties from given force constants (16 atoms): 2 s on 4 vCPUs (AMD EPYC).", "phonopy, phonon density of states from given force constants (16 atoms): 1 s on 4 vCPUs (AMD EPYC).", "Together these used 73 vCPU-hours."]}}